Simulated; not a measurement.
{"series": "Core levels after adsorption of the hydrides of C, N, O and F on bare TiN(100)", "what_changes": "the element", "about": "These values are gathered from the members' own records, and the series may have further members that aren't given here. A pair of members is compared in the methods that have both. The methods disagree on it if two put it in opposite orders, each by more than any stated margin, and it's otherwise too close to tell if one is within that margin. Signs are counted likewise. A percentage is null where the mean size is within the margin. Agreement between methods doesn't show that they're right.", "quantities": [{"quantity": "shift of the named atom's line from the free molecule's, in eV", "methods_and_checks": ["Plane-wave PAW DFT in VASP 6.6.1, as the difference of total energies with and without a core hole, corrected on a surface for the hole's periodic images. Each functional takes the same structure, which r²SCAN+rVV10 in our DFT code relaxed, mostly from a learned potential's proposal. Each element's binding energies are tied to one measured line, so the functionals' agreement on their size shows little, and it's their changes between members that test them. The runs have a frozen core, and on our test molecules r²SCAN's 2p shifts of Al, Si, P and S were on average 6 to 7% larger than all-electron PySCF's, by up to 0.6 eV, and some metals' were off by as large a share or more. A small shift whose initial- and final-state parts nearly cancel can be off by a larger one. A member with unlike atoms of an element gives the sort that its note names. Unless the quantity names an element, that atom can be of another element from one member to the next, as the one that binds comes first. Outside metals each face has its own zero, its vacuum level, so a change of binding energy between faces includes that of their potentials, and spectra wouldn't show it as it stands. Members can differ in their site and coverage, and their own records have the known errors."], "members": [{"member": "NH3", "note": "1s of N in NH3, bonded to 3 H, and to Ti of the surface; counted from free NH3's N bonded to 3 H; its sort is unchecked against measurements", "r²SCAN": -2.01, "RPBE": -2.23, "PBEsol": -1.93}, {"member": "H2O", "note": "1s of O in H2O, bonded to 2 H, and to Ti of the surface; counted from free H2O's O bonded to 2 H; its sort is unchecked against measurements", "r²SCAN": -2.93, "RPBE": -3.19, "PBEsol": -2.91}], "agreement": {"margin": 0.1, "all methods": {"on_each_member's_sign": {"agree": 2, "disagree": 0}, "on_each_pair's_order": {"agree": 1, "disagree": 0}}, "RPBE against r²SCAN": {"on_each_member's_sign": {"agree": 2, "disagree": 0}, "on_each_pair's_order": {"agree": 1, "disagree": 0}, "mean_difference": -0.24, "mean_absolute_difference_as_percent_of_the_mean_size": 9.7, "mean_absolute_difference_in_changes_between_members_as_percent_of_their_mean_size": 4.3}, "PBEsol against r²SCAN": {"on_each_member's_sign": {"agree": 2, "disagree": 0}, "on_each_pair's_order": {"agree": 1, "disagree": 0}, "mean_difference": 0.05, "mean_absolute_difference_as_percent_of_the_mean_size": 2.0, "mean_absolute_difference_in_changes_between_members_as_percent_of_their_mean_size": 6.5}}}, {"quantity": "shift from the substrate's own line, of a surface atom that the species has changed, in eV", "methods_and_checks": ["Plane-wave PAW DFT in VASP 6.6.1, as the difference of total energies with and without a core hole, corrected on a surface for the hole's periodic images. Each functional takes the same structure, which r²SCAN+rVV10 in our DFT code relaxed, mostly from a learned potential's proposal. Each element's binding energies are tied to one measured line, so the functionals' agreement on their size shows little, and it's their changes between members that test them. The runs have a frozen core, and on our test molecules r²SCAN's 2p shifts of Al, Si, P and S were on average 6 to 7% larger than all-electron PySCF's, by up to 0.6 eV, and some metals' were off by as large a share or more. A small shift whose initial- and final-state parts nearly cancel can be off by a larger one. A member with unlike atoms of an element gives the sort that its note names. Unless the quantity names an element, that atom can be of another element from one member to the next, as the one that binds comes first. Outside metals each face has its own zero, its vacuum level, so a change of binding energy between faces includes that of their potentials, and spectra wouldn't show it as it stands. Members can differ in their site and coverage, and their own records have the known errors."], "members": [{"member": "NH3", "note": "2p3/2 of surface Ti bonded to 5 N, and to N of the species; its sort is unchecked against measurements", "r²SCAN": 0.15, "RPBE": 0.12, "PBEsol": 0.11}, {"member": "H2O", "note": "2p3/2 of surface Ti bonded to 5 N, and to O of the species; its sort is unchecked against measurements", "r²SCAN": 0.14, "RPBE": 0.11, "PBEsol": 0.11}], "agreement": {"margin": 0.1, "all methods": {"on_each_member's_sign": {"agree": 2, "disagree": 0}, "on_each_pair's_order": {"agree": 0, "disagree": 0, "too_close_to_tell": 1}}, "RPBE against r²SCAN": {"on_each_member's_sign": {"agree": 2, "disagree": 0}, "on_each_pair's_order": {"agree": 0, "disagree": 0, "too_close_to_tell": 1}, "mean_difference": -0.03, "mean_absolute_difference_as_percent_of_the_mean_size": 20.7, "mean_absolute_difference_in_changes_between_members_as_percent_of_their_mean_size": null}, "PBEsol against r²SCAN": {"on_each_member's_sign": {"agree": 2, "disagree": 0}, "on_each_pair's_order": {"agree": 0, "disagree": 0, "too_close_to_tell": 1}, "mean_difference": -0.035, "mean_absolute_difference_as_percent_of_the_mean_size": 24.1, "mean_absolute_difference_in_changes_between_members_as_percent_of_their_mean_size": null}}}]}